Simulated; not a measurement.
{"title": "A matched pair for the selective deposition of HfO₂: HfCl₄, with EtOH as the inhibitor, on oxidised Mo and on SiO₂", "precursor": "HfCl₄ [hafnium tetrachloride]", "inhibitor": "EtOH [ethanol]", "co-reactant": "H₂O [water]", "series": ["Selective deposition: HfCl₄ [hafnium tetrachloride], after EtOH [ethanol], on two surfaces. The first is each member in turn, and the second is amorphous SiO₂ with 4.1 OH per nm²", "Selective deposition: HfCl₄ [hafnium tetrachloride], after each inhibitor, on two surfaces. The first is amorphous MoO₃ with 4.1 OH per nm² (a model of molybdenum's native oxide), and the second is amorphous SiO₂ with 4.1 OH per nm²"], "method": "Plane-wave PAW DFT, on periodic slabs. Learned potentials quenched any glass and proposed the poses and paths, and r²SCAN+rVV10 refined the lowest, so it gives the structures, bond lengths and charges. The other functionals' energies are single points on those structures, with hybrids only where the slab has a gap. A lower pose or path may exist, and only a few sorts of first reaction were searched. On a layer those were up to three sorts at what is left of the surface, and one attack on the inhibitor.", "known_errors": "Such calculations failed our test of whether they predict a measured selectivity. A kinetic rule, which we fixed beforehand, turned their energies into a call of growth on one surface, on the other, or with no selectivity. It was right for 22 of 50 published cases (44%), where always saying “no selectivity” is right for 25. Of the 25 selective cases it got 6 and had 3 backwards, and it called 9 of the other 25 selective. Where all the functionals agreed it was right for 19 of 38. On 24 further cases it got 11, as does that same guess. This tests the slabs, the energies and that rule together, and says nothing of any one energy's accuracy. The simpler comparisons of rates that are given here weren't tested themselves, and neither they nor the methods' agreement should be read as a forecast of whether or where a film grows. Each surface is one small, ideal patch, which is taken to stay as it is. A rate is that of the most reactive site that was found, however scarce, so a face with few such sites can seem as reactive as one with many. Steps, grain boundaries, dirt, later reactions, the precursor's decomposition in the gas and the growth of nuclei are left out, so a ratio of first steps' rates isn't a film's selectivity. This method's transition states missed our check against measurements: r²SCAN+rVV10 put 18 of 19, mostly of small molecules on silicon and metals, lower against the gas than experiments do, and was off by 0.38 eV on average (76% of their mean size, or 3.7 decades in a rate at 250 °C), and rev-vdW-DF2 by 0.30 eV (59%). A second check judged r²SCAN+rVV10's mean errors by pass marks that we fixed beforehand. Its measurements are mostly of small molecules, and its desorptions mostly of weakly bound ones, near 200 K. The 55 free-energy barriers to desorption from metals were 22% off, mostly too high, which passes, but is no better than guessing one value for all (rev-vdW-DF2 was 30% off, mostly too low, and misses). Without Au and Ag r²SCAN+rVV10's error is 32%, which would miss. The 31 on bare oxides and graphite were 18% off, which passes (rev-vdW-DF2 was 29% off, and misses). The 20 prefactors of desorption were 1.5 decades off, mostly too high, which only just passes, but is no better than guessing one value for all. The 16 free-energy barriers to a first reaction on metals were 26% off, mostly too low, which misses (rev-vdW-DF2 was 26% off, mostly too low, and misses). The 14 free-energy barriers to a layer's decomposition on metals were 51% off, mostly too high, which misses, and is no better than guessing one value for all (rev-vdW-DF2 was 50% off, and misses). The worst was four times too high, in a perfect layer that left its fragments no free site, and 3 more layers gave no value. The 10 chances that a precursor reacts at a collision were 4.2 decades off, too high in 8, which misses, and is no better than guessing one value for all (rev-vdW-DF2 was 4.0 decades off, too high in 8, and misses). About half of those references are our estimates from the dose that saturates a face, whereas the calculation is for its best site. The 12 chances that H₂ or CH₄ reacts at a collision with a metal were 1.6 decades off, too high in 12, which passes (rev-vdW-DF2 was 1.0 decades off, too high in 10, and passes). The 43 full layers' densities were 27% off, which misses. On metals the outcome was right for 42 of 43 molecules that react on heating, and 18 of 27 that leave whole, which misses. Another 5 of its slowest cases hadn't ended. No rate was checked for a precursor of Mo, Ru or Hf, on a native oxide, or for any precursor on a layer. The SiO₂ slab isn't in its lowest form. The values here count from the slab as it was prepared, unless they say otherwise.", "definitions": "Energies are electronic ones, in eV, with no zero-point term. A binding energy, a top and a reaction energy count from the surface and the molecule apart, and are negative where they lie lower. A reaction's top is its highest saddle, or what stands in for one, and its products may lie higher still. Its barrier is that top above the whole molecule's bound state, as it's given. No barrier was searched between that state and the gas or a path's start, so the desorption barrier is taken as the binding's size. A reaction's values are those of the site where its path was followed, and its product may lie lower at another. A table of the fastest reaction's rates takes each method's own fastest at each temperature. But on a layer each reaction's way in from the gas was followed too, and gives the top where it's the harder step. A layer's loss counts from the intact layer, with any co-reactant apart. It's that of one of the better-held molecules, so a weaker one may go sooner, and the last ones later. A method that has no value for it is given r²SCAN+rVV10's in the fates. Those and the uptakes are a freshly dosed layer's, before any co-reactant. A star marks what is bound to the surface, and ·H a molecule or ligand that has taken up a hydrogen.", "rates": {"about": "Rates are by transition-state theory, from each named method's energies on r²SCAN+rVV10's structures, with a value for each temperature. The spread is the range of the methods' logarithms. rev-vdW-DF2 and optB88-vdW are close kin, so their agreement shows little. Gases are ideal, with their translation, rigid rotation, symmetry number and spin. Calculated vibrations are r²SCAN+rVV10's harmonic ones, of the whole molecule and of the surface's light atoms that it engages. A small imaginary one counts as real, and any under 50 cm⁻¹ is raised to that. Vibrations from the clean face are r²SCAN+rVV10's harmonic ones for the same sort of state without the inhibitor, so they leave out any entropy that crowding takes. Estimated vibrations come from a rule of ours, which turns a gas's rigid motions into soft vibrations and is fitted to calculated ones, so their prefactors are only typical ones. On 919 calculated states, most of them outside that fit, it misses the free energy's thermal part by 12% on average (about 13-fold in a rate at 280 °C), and by far more with bulky ligands, so it's shifted to match a like calculated state where there is one. Every site is taken to cover 0.2 nm², to match the calculated one, to ignore its neighbours and to trap each molecule that strikes it while it's empty. Desorption follows from that by detailed balance. “At once” marks a constant over kT/h, about 10¹³ s⁻¹, where this theory fails and no spread is given. A reaction's rate is how fast an unreacted site is converted for good, if that were its only reaction. A product can fall back until its by-product leaves, or until a further step uses it up, which is assumed to take a second. Only the time that a site spends unreacted is counted, so a rate can exceed that step's. A layer's group that leaves as a molecule counts as lost only once it's in the gas. The rate includes the wait for a molecule, so it can't exceed the collisions, and methods that all reach that limit may still differ on the barrier. Tunnelling, other conformers and a weakly bound molecule's free gliding are left out, so the spread isn't the whole error. These are single steps on an ideal face, and not rates of growth.", "celsius": [150, 250, 350], "pressures_Pa": {"precursor": 10, "inhibitor": 100, "co-reactant": 100}}, "surfaces": {"oxidised Mo": {"is": "amorphous MoO₃ with 4.1 OH per nm² (a model of molybdenum's native oxide)", "note": "This is one patch of 1.5 nm² of one glass, whose sites differ from each other and from other patches'. It has a hollow about 5 Å deep. All of its Mo is Mo(VI), where a real native oxide has lower oxides and the metal beneath it, which can take or give electrons.", "slab's_band_edges_from_the_vacuum_eV": {"r²SCAN+rVV10": {"highest_filled": -8.36, "lowest_empty": -6.07}, "HSE06-D3(BJ)": {"highest_filled": -9.15, "lowest_empty": -5.84}}}, "SiO₂": {"is": "amorphous SiO₂ with 4.1 OH per nm²", "note": "This is one patch of 1.5 nm² of one glass, whose sites differ from each other and from other patches'. It has strained small rings, and hollows about 5 Å deep.", "slab's_band_edges_from_the_vacuum_eV": {"r²SCAN+rVV10": {"highest_filled": -8.15, "lowest_empty": -1.93}, "HSE06-D3(BJ)": {"highest_filled": -9.09, "lowest_empty": -1.75}}}}, "precursor_on_the_clean_surfaces": {"oxidised Mo": {"cell": "1.46 nm², 105 atoms before the gas, 1×1 k-points and 540 eV", "doubts": ["Some of these results are doubtful; see the notes after them."], "whole_molecule": {"held_by": "2 bonds between its Hf and the face's O, 1 bond between its Cl and the face's Mo and 2 hydrogen bonds between its Cl and the face's H", "shortest_distances_Å": {"its Hf to the face's O": 2.16, "its Cl to the face's Mo": 2.8, "its Cl to the face's H": 2.08}, "its_most_stretched_bond": "Hf–Cl, by 14%", "bader_charge_of_the_bound_molecule_e": 0.04, "binding_energy_eV": {"r²SCAN+rVV10": -1.42, "rev-vdW-DF2": -1.02, "optB88-vdW": -1.31, "HSE06-D3(BJ)": -1.11, "ωB97M-V": -1.25, "spread": "0.40 eV (28%)"}, "vibrations": "calculated", "desorption": {"log10_prefactor_per_second_at_250_C": 17.4, "log10_rate_constant_per_second": {"r²SCAN+rVV10": [1.6, 4.7, 6.7], "rev-vdW-DF2": [6.3, 8.4, 9.9], "optB88-vdW": [2.9, 5.7, 7.6], "HSE06-D3(BJ)": [5.3, 7.7, 9.2], "ωB97M-V": [3.6, 6.3, 8.1], "spread": [4.7, 3.7, 3.2]}}}, "fastest_reaction_by_r²SCAN+rVV10_at_250_C": {"equation": "O–H* + HfCl₄ → O–HfCl₃* + HCl", "sort": "exchange of its Cl with the face's O–H", "lengths_at_its_top_Å": {"O–H, parting": 1.4, "H–Cl, forming": 1.42, "Hf–O, forming": 2.15}, "desorption_barrier_of_the_by_product_eV": {"r²SCAN+rVV10": 0.61, "rev-vdW-DF2": 0.5, "optB88-vdW": 0.6, "HSE06-D3(BJ)": 0.55, "ωB97M-V": 0.54, "spread": "0.11 eV (18%)"}, "vibrations": "calculated", "log10_prefactor_per_second_at_250_C": 12.7}, "other_reactions": [{"equation": "HfCl₄ → HfCl₃* + Cl*", "doubts": ["Some of these results are doubtful; see the notes after them."], "r²SCAN+rVV10": {"reaction_energy_eV": -1.01}, "notes_on_the_results": {"doubts": ["Its top is a constrained structure, and no saddle.", "At 250 °C its product mostly falls back."]}}], "notes_on_the_results": {"doubts": ["The face has rearranged under the bound molecule, in that 1 of its Mo–O and 1 of its O–H bonds parted. The binding includes that, and no barrier to it was searched for.", "D3's coefficients for Mo switch near these structures, by a step of about 0.18 eV for each such atom, so HSE06-D3(BJ)'s values are less sure."]}}, "SiO₂": {"cell": "1.45 nm², 101 atoms before the gas, 1×1 k-points and 540 eV", "whole_molecule": {"held_by": "2 bonds between its Hf and the face's O and 2 hydrogen bonds between its Cl and the face's H", "shortest_distances_Å": {"its Hf to the face's O": 2.32, "its Cl to the face's H": 2.36}, "its_most_stretched_bond": "Hf–Cl, by 6%", "bader_charge_of_the_bound_molecule_e": -0.04, "binding_energy_eV": {"r²SCAN+rVV10": -1.32, "rev-vdW-DF2": -1.03, "optB88-vdW": -1.28, "HSE06-D3(BJ)": -1.36, "ωB97M-V": -1.44, "spread": "0.41 eV (31%)"}, "vibrations": "calculated", "desorption": {"log10_prefactor_per_second_at_250_C": 17.4, "log10_rate_constant_per_second": {"r²SCAN+rVV10": [3.0, 5.7, 7.6], "rev-vdW-DF2": [6.4, 8.5, 9.9], "optB88-vdW": [3.5, 6.2, 8.0], "HSE06-D3(BJ)": [5.4, 7.3], "ωB97M-V": [1.6, 4.6, 6.7]}}}, "fastest_reaction_by_r²SCAN+rVV10_at_250_C": {"equation": "O–H* + HfCl₄ → O–HfCl₃* + HCl", "sort": "exchange of its Cl with the face's O–H", "lengths_at_its_top_Å": {"O–H, parting": 1.39, "H–Cl, forming": 1.43, "Hf–O, forming": 2.1}, "desorption_barrier_of_the_by_product_eV": {"r²SCAN+rVV10": 0.5, "rev-vdW-DF2": 0.4, "optB88-vdW": 0.49, "HSE06-D3(BJ)": 0.43, "ωB97M-V": 0.49, "spread": "0.10 eV (20%)"}, "vibrations": "calculated", "log10_prefactor_per_second_at_250_C": 12.5}}}, "inhibitor_on_the_clean_surfaces": {"oxidised Mo": {"cell": "1.46 nm², 105 atoms before the gas, 1×1 k-points and 540 eV", "doubts": ["Some of these results are doubtful; see the notes after them."], "whole_molecule": {"held_by": "2 hydrogen bonds between its O and the face's H and 1 hydrogen bond between its H and the face's O", "shortest_distances_Å": {"its O to the face's H": 1.65, "its H to the face's O": 1.81}, "bader_charge_of_the_bound_molecule_e": 0.07, "binding_energy_eV": {"r²SCAN+rVV10": -1.16, "rev-vdW-DF2": -1.1, "optB88-vdW": -1.2, "HSE06-D3(BJ)": -1.07, "ωB97M-V": -1.02, "spread": "0.18 eV (16%)"}, "vibrations": "calculated", "desorption": {"log10_prefactor_per_second_at_250_C": 17.1, "log10_rate_constant_per_second": {"r²SCAN+rVV10": [4.5, 6.9, 8.5], "rev-vdW-DF2": [5.3, 7.5, 9.1], "optB88-vdW": [4.0, 6.5, 8.2], "HSE06-D3(BJ)": [5.6, 7.8, 9.3], "ωB97M-V": [6.2, 8.3, 9.7], "spread": [1.5]}}}, "fastest_reaction_by_r²SCAN+rVV10_at_250_C": {"equation": "OH* + EtOH → OEt* + H₂O", "sort": "condensation of its O–H with the face's O–H group", "lengths_at_its_top_Å": {"O–H, parting": 1.3, "H–O, forming": 1.12, "Mo–O, forming": 1.97}, "vibrations": "calculated", "log10_prefactor_per_second_at_250_C": 12.6}, "other_reactions": [{"equation": "EtOH → OEt* + H*, by O–H scission", "doubts": ["Some of these results are doubtful; see the notes after them."], "notes_on_the_results": {"doubts": ["At 250 °C its product mostly falls back.", "Another proposed path, which might be lower, came to nothing in DFT."]}}], "notes_on_the_results": {"doubts": ["D3's coefficients for Mo switch near these structures, by a step of about 0.17 eV for each such atom, so HSE06-D3(BJ)'s values are less sure."]}}, "SiO₂": {"cell": "1.45 nm², 101 atoms before the gas, 1×1 k-points and 540 eV", "whole_molecule": {"held_by": "1 hydrogen bond between its O and the face's H and 1 hydrogen bond between its H and the face's O", "shortest_distances_Å": {"its O to the face's H": 1.59, "its H to the face's O": 1.91}, "bader_charge_of_the_bound_molecule_e": 0.04, "binding_energy_eV": {"r²SCAN+rVV10": -1.0, "rev-vdW-DF2": -0.98, "optB88-vdW": -1.11, "HSE06-D3(BJ)": -1.01, "ωB97M-V": -0.96, "spread": "0.15 eV (15%)"}, "vibrations": "calculated", "desorption": {"log10_prefactor_per_second_at_250_C": 17.0, "log10_rate_constant_per_second": {"r²SCAN+rVV10": [6.3, 8.3, 9.7], "rev-vdW-DF2": [6.5, 8.5, 9.9], "optB88-vdW": [5.0, 7.3, 8.8], "HSE06-D3(BJ)": [6.1, 8.2, 9.6], "ωB97M-V": [6.7, 8.7, 10.0], "spread": [1.7, 1.4, 1.2]}}}, "fastest_reaction_by_r²SCAN+rVV10_at_250_C": {"equation": "OH* + EtOH → OEt* + H₂O", "doubts": ["Some of these results are doubtful; see the notes after them."], "sort": "condensation of its O–H with the face's O–H group", "lengths_at_its_top_Å": {"O–H, parting": 1.16, "Si–O, forming": 1.79, "H–O, forming": 1.18}, "desorption_barrier_of_the_by_product_eV": "The products lie under 0.1 eV higher apart than where the path ended, which may be a strained state.", "vibrations": "calculated", "log10_prefactor_per_second_at_250_C": 11.5, "notes_on_the_results": {"doubts": ["A stretch of its way has no located saddle, and a higher one may lie there.", "One of its bonds parts where no saddle was located, so its saddle is that of another stage."]}}, "other_reactions": [{"equation": "EtOH → OEt* + H*, by O–H scission, opening one of the face's Si–O bonds", "notes_on_the_results": {"doubts": ["At 250 °C its product mostly falls back.", "A path with a saddle 0.37 eV lower was passed over, for its poorer product or its other stages."]}}]}}, "inhibitor_layers": {"oxidised Mo": {"form": "a layer of C₂H₅O from EtOH, held by O–Mo bonds, in place of some of the face's OH (EtOH + OH* → C₂H₅O* + H₂O)", "doubts": ["Some of these results are doubtful; see the notes after them."], "molecules_in_the_cell": 5, "molecules_per_nm2": 3.4, "bonds_to_the_face": {"O–Mo": {"for_each_molecule": 1.2, "mean_Å": 1.92}}, "share_of_the_face_hidden_from_above": 0.58, "widest_opening_from_above_Å": 3.5, "widest_opening_with_one_missing_Å": 5.2, "face's_protons_left_in_the_cell": {"O–H": 1}, "energy_of_adding_the_first_eV": {"r²SCAN+rVV10": -0.36, "rev-vdW-DF2": -0.35, "optB88-vdW": -0.41, "HSE06-D3(BJ)": -0.39, "ωB97M-V": -0.34, "spread": "0.07 eV (19%)"}, "loss_by_heat": {"equation": "C₂H₅O* → C₂H₄O + H*", "doubts": ["Some of these results are doubtful; see the notes after them."], "reaction_energy_with_the_by_product_in_the_gas_eV": {"r²SCAN+rVV10": 1.26, "rev-vdW-DF2": 1.47, "optB88-vdW": 1.59, "HSE06-D3(BJ)": 0.96, "spread": "0.63 eV (50%)"}, "vibrations": "calculated and estimated", "log10_rate_per_molecule_per_second": {"r²SCAN+rVV10": [-0.4, 4.1], "rev-vdW-DF2": [0.8, 3.2, 4.9], "optB88-vdW": [0.2, 2.9, 4.7], "HSE06-D3(BJ)": [-0.6, 2.1, 3.9]}, "notes_on_the_results": {"doubts": ["A constrained structure stands in for its transition state, so its rate is rough.", "D3's coefficients for Mo switch near these structures, by a step of about 0.17 eV for each such atom, so HSE06-D3(BJ)'s values are less sure.", "The layer is crowded, in that its weakest molecule gains 0.3 eV less than a lone one in r²SCAN+rVV10. Any one molecule's loss can relieve that, so a fast loss may only thin the layer."]}}, "loss_by_H₂O": {"equation": "C₂H₅O* + H₂O → EtOH + OH*", "doubts": ["Some of these results are doubtful; see the notes after them."], "reaction_energy_with_the_by_product_in_the_gas_eV": {"r²SCAN+rVV10": 0.08, "rev-vdW-DF2": 0.11, "optB88-vdW": 0.22, "HSE06-D3(BJ)": 0.26, "ωB97M-V": 0.2, "spread": "0.18 eV"}, "vibrations": "calculated", "log10_rate_per_molecule_per_second": {"r²SCAN+rVV10": [-1.5, -1.0, -0.6], "rev-vdW-DF2": [-2.4, -1.7, -1.2], "optB88-vdW": [-1.9, -1.3, -0.8], "HSE06-D3(BJ)": [-1.7, -1.1, -0.7], "ωB97M-V": [-3.6, -2.6, -2.0], "spread": [2.1, 1.6, 1.4]}, "notes_on_the_results": {"doubts": ["D3's coefficients for Mo switch near these structures, by a step of about 0.17 eV for each such atom, so HSE06-D3(BJ)'s values are less sure.", "The layer is crowded, in that its weakest molecule gains 0.3 eV less than a lone one in r²SCAN+rVV10. Any one molecule's loss can relieve that, so a fast loss may only thin the layer."]}}, "notes_on_the_results": {"doubts": ["D3's coefficients for Mo switch near these structures, by a step of about 0.17 eV for each such atom, so HSE06-D3(BJ)'s values are less sure."]}}, "SiO₂": {"form": "a layer of C₂H₅O from EtOH, held by O–Si bonds, in place of some of the face's OH (EtOH + OH* → C₂H₅O* + H₂O)", "molecules_in_the_cell": 5, "molecules_per_nm2": 3.4, "height_Å": 2.1, "bonds_to_the_face": {"O–Si": {"for_each_molecule": 1.0, "mean_Å": 1.61}}, "hydrogen_bonds": {"the face's O–H to its O": {"for_each_molecule": 0.2, "mean_Å": 2.04}}, "share_of_the_face_hidden_from_above": 0.62, "widest_opening_from_above_Å": 4.2, "widest_opening_with_one_missing_Å": 4.8, "face's_protons_left_in_the_cell": {"O–H": 1}, "energy_of_adding_the_first_eV": {"r²SCAN+rVV10": -0.2, "rev-vdW-DF2": -0.21, "optB88-vdW": -0.29, "HSE06-D3(BJ)": -0.23, "ωB97M-V": -0.24, "spread": "0.09 eV (45%)"}, "loss_by_heat": {"equation": "C₂H₅O* + H* → EtOH", "doubts": ["Some of these results are doubtful; see the notes after them."], "reaction_energy_with_the_by_product_in_the_gas_eV": {"r²SCAN+rVV10": 2.22, "rev-vdW-DF2": 2.04, "optB88-vdW": 2.22, "HSE06-D3(BJ)": 2.13, "ωB97M-V": 2.23, "spread": "0.19 eV (9%)"}, "vibrations": "calculated", "log10_rate_per_molecule_per_second": {"r²SCAN+rVV10": [-8.2, -3.4, -0.4], "rev-vdW-DF2": [-6.0, 0.8], "optB88-vdW": [-8.2, -3.4, -0.2], "HSE06-D3(BJ)": [-7.1, -2.7, 0.0], "ωB97M-V": [-8.3, -3.6, -0.7]}, "notes_on_the_results": {"doubts": ["Another proposed path, which might be lower, came to nothing in DFT.", "The step C₂H₅O* + H* → EtOH uses up a cell's 1 remaining acidic H, so by itself it can take at most 1 of its 5 molecules, and only thins the layer."]}}, "loss_by_H₂O": {"equation": "C₂H₅O* + H₂O → EtOH + OH*", "doubts": ["Some of these results are doubtful; see the notes after them."], "reaction_energy_with_the_by_product_in_the_gas_eV": {"r²SCAN+rVV10": 0.12, "rev-vdW-DF2": 0.15, "optB88-vdW": 0.23, "HSE06-D3(BJ)": 0.16, "ωB97M-V": 0.18, "spread": "0.11 eV (92%)"}, "vibrations": "calculated", "log10_rate_per_molecule_per_second": {"r²SCAN+rVV10": [-9.5, -7.3, -5.9], "rev-vdW-DF2": [-9.6, -7.4, -5.9], "optB88-vdW": [-9.4, -7.3, -5.8], "HSE06-D3(BJ)": [-11.0, -8.6, -6.9], "ωB97M-V": [-10.9, -8.4, -6.8], "spread": [1.6, 1.3, 1.1]}, "notes_on_the_results": {"doubts": ["Another proposed path, which might be lower, came to nothing in DFT."]}}, "notes_on_the_results": {"doubts": ["By r²SCAN+rVV10 this form wouldn't be taken up in 100 s at 100 Pa and then stay for a second, between 100 and 300 °C, so the layer may not form."]}}}, "precursor_on_a_full_layer": {"oxidised Mo": {"note": "These take the layer as given, though r²SCAN+rVV10 doesn't show it to stay at 250 or 350 °C.", "cell": "1.46 nm², with 135 atoms in the slab and its layer, 1×1 k-points and a cutoff of 540 eV", "doubts": ["Some of these results are doubtful; see the notes after them."], "not_searched": ["The clean face's reaction HfCl₄ → HfCl₃* + Cl* wasn't searched here."], "whole_molecule": {"held_by": "bonding of its Hf to the face's O and bonding of its Cl to the face's Mo", "shortest_distances_Å": {"its Cl to the face's Mo": 2.53, "its Hf to the face's O": 2.06}, "height_of_its_Hf_above_the_undisturbed_layer's_highest_heavy_atom_Å": -0.9, "bader_charge_of_the_bound_molecule_e": 0.01, "binding_energy_eV": {"r²SCAN+rVV10": -1.74, "rev-vdW-DF2": -1.44, "optB88-vdW": -1.69, "HSE06-D3(BJ)": -1.66, "ωB97M-V": -1.49, "spread": "0.30 eV (17%)"}, "vibrations": "estimated", "desorption": {"log10_prefactor_per_second_at_250_C": 17.8, "log10_rate_constant_per_second": {"r²SCAN+rVV10": [-2.9, 1.1, 3.8], "rev-vdW-DF2": [0.7, 4.0, 6.2], "optB88-vdW": [-2.3, 1.5, 4.1], "HSE06-D3(BJ)": [-2.0, 4.4], "ωB97M-V": [0.1, 3.5, 5.8]}}}, "notes_on_the_results": {"doubts": ["D3's coefficients for Mo switch near these structures, by a step of about 0.17 eV for each such atom, so HSE06-D3(BJ)'s values are less sure."]}}, "SiO₂": "It wasn't calculated, since this layer isn't shown to stay at any of these temperatures, by any of the methods."}, "precursor_on_a_layer_with_one_molecule_missing": {"oxidised Mo": {"note": "These take the layer as given, though r²SCAN+rVV10 doesn't show it to stay at 250 or 350 °C.", "cell": "1.46 nm², with 129 atoms in the slab and its layer, 1×1 k-points and a cutoff of 540 eV", "doubts": ["Some of these results are doubtful; see the notes after them."], "not_searched": ["The clean face's reaction HfCl₄ → HfCl₃* + Cl* wasn't searched here."], "whole_molecule": {"held_by": "bonding of its Hf to the face's O and bonding of its Cl to the face's Mo", "shortest_distances_Å": {"its Cl to the face's Mo": 2.49, "its Hf to the face's O": 2.08}, "height_of_its_Hf_above_the_undisturbed_layer's_highest_heavy_atom_Å": -0.8, "bader_charge_of_the_bound_molecule_e": 0.04, "binding_energy_eV": {"r²SCAN+rVV10": -1.65, "rev-vdW-DF2": -1.35, "optB88-vdW": -1.61, "HSE06-D3(BJ)": -1.4, "ωB97M-V": -1.37, "spread": "0.30 eV (18%)"}, "vibrations": "estimated", "desorption": {"log10_prefactor_per_second_at_250_C": 17.8, "log10_rate_constant_per_second": {"r²SCAN+rVV10": [2.0, 4.5], "rev-vdW-DF2": [4.9, 6.9], "optB88-vdW": [-1.3, 2.4, 4.8], "HSE06-D3(BJ)": [1.1, 4.3, 6.5], "ωB97M-V": [1.5, 4.6, 6.7]}}}, "fastest_reaction_by_r²SCAN+rVV10_at_250_C": {"equation": "[C₂H₅O]* + HfCl₄ → Cl* + [C₂H₅O]HfCl₃, where the inhibitor's group is in square brackets", "doubts": ["Some of these results are doubtful; see the notes after them."], "sort": "an attack at the O that anchors the inhibitor, with a ligand going to the face's Mo", "reaction_energy_with_the_by_product_in_the_gas_eV": {"r²SCAN+rVV10": 0.16, "rev-vdW-DF2": 0.12, "optB88-vdW": 0.19, "HSE06-D3(BJ)": 0.09, "ωB97M-V": 0.12, "spread": "0.10 eV (62%)"}, "vibrations": "estimated", "notes_on_the_results": {"doubts": ["Its energy rises all the way to its products, with no transition state.", "Other bonds changed too, or an inhibitor was pushed up, and the energies include that."]}}, "notes_on_the_results": {"doubts": ["D3's coefficients for Mo switch near these structures, by a step of about 0.17 eV for each such atom, so HSE06-D3(BJ)'s values are less sure."]}}, "SiO₂": "It wasn't calculated, since this layer isn't shown to stay at any of these temperatures, by any of the methods."}, "comparison": {"about": "These are calculated steps on ideal slabs, and no forecast of whether or where a film grows, even where the methods agree. A rule that we built on such steps called 22 of 50 published cases of selective deposition rightly (44%), where always saying “no selectivity” gets 25. What follows comes from the same states as the rates above. The precursor's uptake is how often an empty site gains it for at least a second. Where the bound molecule stays that long, every collision is assumed to count, less any that a calculated saddle before that state turns back. Otherwise it's the collisions times the chance of its likeliest reaction that leaves its central atom there. It has a range where a product can fall back or carry that atom off, or where the whole molecule, if it ignored its neighbours, would fill most sites but leaves within a second, as the further step that uses that state up takes a second or no time. Where r²SCAN+rVV10 has a by-product leave within that second, its calculated exit is the further step, and gives no range. By our own criterion the inhibitor stays where a lone molecule takes the layer's form within 100 s at 100 Pa, and then can't return to the gas within a second. A form that loses an H to a metal, or an acidic one to a bare metallic nitride's N or a metal's adsorbed O (whose hop to the metal is assumed), stays instead unless it's over 0.2 eV uphill in free energy, with that H adsorbed or gone as H₂ at 0.1 Pa, and always where we lack the H's energy. The layer is then taken to be complete, unless heat removes one of its molecules, or takes one over the top of a scission on a metal (other than a β hydrogen's), within a second, which may only thin it, and the precursor then has no rate. Nor has it where a form that wouldn't last crosses such a top, or loses one of two fragments other than H, sooner than it returns to the gas. Otherwise, where no form stays the surface is taken to be clean, though a few molecules may still break there, and where only another form does, whose layer wasn't calculated, the precursor has no rate. A layer is full by our own cut-off on what a further molecule gains, and a missing molecule's site is as it was before the inhibitor came. Further bonds, cross-links and reactions of a molecule's leftover ligands are left out, and only a few sorts of loss were searched. A form that has given off a by-product is assumed not to return, though on a hydroxylated oxide it might, by taking a neighbouring OH's proton.", "the_inhibitor's_fate": {"oxidised Mo": {"r²SCAN+rVV10": ["stays", "thins or decomposes", "thins or decomposes"], "rev-vdW-DF2": ["thins or decomposes", "thins or decomposes", "thins or decomposes"], "optB88-vdW": ["thins or decomposes", "thins or decomposes", "thins or decomposes"], "HSE06-D3(BJ)": ["stays", "thins or decomposes", "thins or decomposes"], "ωB97M-V": ["stays", "thins or decomposes", "thins or decomposes"]}, "SiO₂": {"r²SCAN+rVV10": ["reacts too slowly to stay", "reacts too slowly to stay", "reacts too slowly to stay"], "rev-vdW-DF2": ["reacts too slowly to stay", "reacts too slowly to stay", "reacts too slowly to stay"], "optB88-vdW": ["reacts too slowly to stay", "reacts too slowly to stay", "reacts too slowly to stay"], "HSE06-D3(BJ)": ["reacts too slowly to stay", "reacts too slowly to stay", "reacts too slowly to stay"], "ωB97M-V": ["reacts too slowly to stay", "reacts too slowly to stay", "reacts too slowly to stay"]}}, "log10_of_the_precursor's_uptake_on_oxidised Mo_over_that_on_SiO₂": {"without the inhibitor": {"r²SCAN+rVV10": [0.0, -0.1, -0.2], "rev-vdW-DF2": [-0.1, 0.0, 0.2], "optB88-vdW": [0.0, 0.0, -0.1], "HSE06-D3(BJ)": [-0.2, -0.4, -0.7], "ωB97M-V": [-0.2, -0.6, -1.1], "spread": [0.2, 0.6, 1.3]}}, "at_250_C": {"the inhibitor": "By r²SCAN+rVV10, on oxidised Mo the inhibitor thins or decomposes, and on SiO₂ it reacts too slowly to stay. On oxidised Mo heat removes a better-held molecule of the layer in very roughly 10^-2 s (C₂H₅O* → C₂H₄O + H*, +1.3 eV), which may only thin it, as it's crowded. What that leaves can differ from the calculated gap. On oxidised Mo H₂O removes a better-held molecule of the layer in about 10^1 s (C₂H₅O* + H₂O → EtOH + OH*, +0.1 eV), which may only thin it, as it's crowded. What that leaves can differ from the calculated gap. On SiO₂ the inhibitor would react in about 10^2.5 s, so a longer dose or a slightly lower barrier would leave some of it.", "without the inhibitor": "By r²SCAN+rVV10, on oxidised Mo the precursor is taken up by reacting (O–H* + HfCl₄ → O–HfCl₃* + HCl), at about 10^4 s⁻¹. On SiO₂ the precursor is taken up by reacting (O–H* + HfCl₄ → O–HfCl₃* + HCl), at about 10^4 s⁻¹. Its calculated uptake is within tenfold on the two by all 5 methods. It's over 1 s⁻¹ on both by all 5 methods."}}, "run_times": {"about": "Measured hours of all the calculations that this pair draws on, most of which other records share. A card is a GPU.", "programs": ["dft", "dft", "PET-MAD-S 1.6.0", "simple-dftd3 1.7"], "r²SCAN+rVV10": {"core_hours": 1093.83}, "rev-vdW-DF2": {"core_hours": 28.09}, "optB88-vdW": {"core_hours": 33.02}, "HSE06-D3(BJ)": {"core_hours": 182.68, "card_hours": 0.18}, "ωB97M-V": {"core_hours": 557.61, "card_hours": 0.37}, "searches, and other runs": {"core_hours": 628.79, "card_hours": 0.3}}}